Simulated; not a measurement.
{"formula": "Sc5Al2Sn", "space_group": "I4/mcm", "property": "magnetic ground state among collinear orders", "method": {"name": "r²SCAN", "program": "dft", "known_error": "On metals with no moment on V to Ni or in an f shell in our tests, it told rightly whether a magnet has a net moment or is an antiferromagnet in 4 of 7, gave moments to 7 of 18 that have no magnetic order, and made weak magnets' moments several times too large. Its competing phases and elements may have used any of our builds. Put on one zero, their energies agreed within 0.13 meV per atom in nine of ten, but about one magnetic run in fifty ended in another state."}, "notes": ["The values leave out spin–orbit coupling."], "values": {"magnetic_order": "none", "kind_of_order_is_decided_in_this_method": true, "net_moment_μB_per_formula_unit": 0.0}, "structure": {"cell": {"a": 7.621, "c": 12.128}, "sites": [["Sc", "4c", 0, 0, 0], ["Sc", "16l", 0.158, 0.658, 0.1489], ["Al", "8h", 0.3654, 0.8654, 0], ["Sn", "4a", 0, 0, 0.25]], "relaxed_in": "r²SCAN", "starting_structure": "a calculated one from the Alexandria database"}, "ground_state": {"method": "r²SCAN", "program": "dft", "energy_above_hull_meV_per_atom": 30}, "notes_on_the_results": {"notes": ["No lower state came from starting with parallel or opposed spins. The first, coarse run had moments, which died in the relaxation."]}}